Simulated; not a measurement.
{"formula": "Gd4Zr3O12", "space_group": "P-1", "property": "lattice thermal conductivity", "of": {"temperature_K": 300}, "method": {"name": "the phonons' Boltzmann equation with three-phonon, four-phonon and isotope scattering but none by spins, and wave-like tunnelling between branches, on forces from r²SCAN", "program": "The DFT code, phono3py 4.13 and FourPhonon 1.3, with our own scripts for the force constants", "known_error": "In our test of r²SCAN near 300 K on 44 crystals that are bonded in three dimensions, it lay typically 13% above single crystals' measured values and 50% above polycrystals', and one in ten was off by a factor of 2. None of those was a metal or a magnet, or held hydrogen."}, "notes": ["The crystal is taken as perfectly ordered, and any mixing of its elements on one kind of site, as in a solid solution, would usually lower the conductivity, and greatly if their masses differ widely.", "The conductivity is a mean over directions, for the perfect lattice as it is at 0 K, whether or not that survives to this temperature.", "The force constants were fitted to the forces in 142 randomly displaced supercells, with Born charges found by perturbation theory with PBEsol, on the crystal as relaxed in that.", "The forces are those of the antiferromagnetic state that was calculated, at 0 K. Heat that the spins carry is left out, and so is their scattering of phonons. That scattering would lower the lattice's part, above all where the spins are disordered. In our test at 300 K, MnF₂, MnO and MnTe, and NiO and Fe₂O₃ with a U, came out at 0.7 to 1.4 times their measured conductivities, but Cr₂O₃ at 3.4 times.", "The strongest bonds set the cubic forces' share, which says little of a loosely held atom.", "The carriers' medians are weighted by the heat that each mode carries, and that of the free path needn't be the product of the other two. These medians follow whichever modes still carry the heat, so more scattering can raise them.", "Branches are counted from the lowest at each wavevector.", "The phonons' mesh has 147 wavevectors, and a listed mode's share of the heat is that of all its equivalent wavevectors together. The modes nearest Γ also stand for the longer waves that the mesh misses, so their shares, and those of the lowest frequencies, depend on the mesh.", "Tunnelling between branches is in the conductivity, and is left out of the shares of the heat and of the medians.", "An element's sites are numbered in the order in which the structure lists them.", "The heat capacity and the diffusivity too are the vibrations' alone.", "Wavevectors q are in the reciprocal axes of the conventional cell.", "The remaining notes are on the crystal's structure and ground state.", "The gap in r²SCAN is typically 20 to 30% too narrow, by our tests.", "r²SCAN can choose the wrong magnetic order, or give one to a crystal that really has none."], "caution": "The crystal's structure or ground state is in some doubt; see the notes after the results.", "structure": {"cell": {"a": 6.422, "b": 6.518, "c": 12.87, "alpha": 99.2, "beta": 99.13, "gamma": 99.34}, "sites": [["Gd", "2i", 0.1152, 0.1327, 0.4005], ["Gd", "2i", 0.1917, 0.3887, 0.6819], ["Gd", "2i", 0.206, 0.3897, 0.1811], ["Gd", "2i", 0.3567, 0.6973, 0.9489], ["Zr", "2i", 0.1075, 0.1424, 0.9049], ["Zr", "2i", 0.3524, 0.6711, 0.448], ["Zr", "2i", 0.4901, 0.9928, 0.7464], ["O", "2i", 0.0612, 0.8344, 0.9618], ["O", "2i", 0.0684, 0.4113, 0.8431], ["O", "2i", 0.0926, 0.8176, 0.462], ["O", "2i", 0.0965, 0.4367, 0.3434], ["O", "2i", 0.1804, 0.0554, 0.7185], ["O", "2i", 0.187, 0.0316, 0.2046], ["O", "2i", 0.313, 0.3994, 0.0261], ["O", "2i", 0.3297, 0.4224, 0.5325], ["O", "2i", 0.4194, 0.0733, 0.9043], ["O", "2i", 0.4289, 0.7017, 0.2962], ["O", "2i", 0.4284, 0.685, 0.7788], ["O", "2i", 0.479, 0.1168, 0.41]], "relaxed_in": "r²SCAN", "starting_structure": "a guess, made by putting other elements into another crystal's structure, and relaxing or resizing it with learned potentials"}, "values": {"conductivity_W_per_m_K": 2.9, "conductivity_by_axis_W_per_m_K": {"a": 3.1, "b": 3.0, "c": 2.3}, "principal_conductivities_W_per_m_K": [2.3, 3.0, 3.3], "isotopically_pure_conductivity_W_per_m_K": 2.9, "conductivity_in_100_nm_grains_W_per_m_K": 2.1, "conductivity_by_axis_within_one_100_nm_grain_W_per_m_K": {"a": 2.2, "b": 2.1, "c": 1.8}, "frequency_below_which_heat_is_carried_in_100_nm_grains_cm-1": {"50%": 58, "90%": 201}, "percent_of_heat_by_the_lowest_three_branches_in_100_nm_grains": 61, "lattice_thermal_diffusivity_mm2_per_s": 1.2, "isochoric_heat_capacity_MJ_per_m3_K": 2.44, "heat_carriers": {"median_free_path_nm": 42, "median_speed_km_per_s": 3.1, "median_lifetime_ps": 12, "percent_of_heat_capacity_that_carries_half_the_heat": 0.27}, "frequency_below_which_heat_is_carried_cm-1": {"50%": 48, "90%": 137}, "percent_of_heat_by_frequency_cm-1": {"0 to 50": 54, "50 to 100": 31, "100 to 150": 5, "150 to 200": 2, "200 to 250": 1, "250 to 300": 1, "over 300": 4}, "percent_of_heat_by_branch": {"1": 18, "2": 37, "3": 18, "4": 6, "5": 4, "6": 1, "7 to 114": 16}, "modes_that_carry_the_most_heat": [{"branch": 3, "at": "q = (1/7, 0, 0)", "equivalent_wavevectors": 2, "frequency_cm-1": 48, "speed_km_per_s": 6.1, "lifetime_ps": 18, "percent_of_heat": 5.4}, {"branch": 2, "at": "q = (0, 0, 1/3)", "equivalent_wavevectors": 2, "frequency_cm-1": 30, "speed_km_per_s": 3.2, "lifetime_ps": 46, "percent_of_heat": 5.1}, {"branch": 3, "at": "q = (0, 1/7, 0)", "equivalent_wavevectors": 2, "frequency_cm-1": 44, "speed_km_per_s": 5.6, "lifetime_ps": 19, "percent_of_heat": 4.8}, {"branch": 2, "at": "q = (0, 1/7, 0)", "equivalent_wavevectors": 2, "frequency_cm-1": 26, "speed_km_per_s": 3.4, "lifetime_ps": 48, "percent_of_heat": 4.6}, {"branch": 2, "at": "q = (1/7, 0, 0)", "equivalent_wavevectors": 2, "frequency_cm-1": 27, "speed_km_per_s": 3.5, "lifetime_ps": 45, "percent_of_heat": 4.5}, {"branch": 1, "at": "q = (0, 1/7, 0)", "equivalent_wavevectors": 2, "frequency_cm-1": 25, "speed_km_per_s": 3.3, "lifetime_ps": 40, "percent_of_heat": 3.6}, {"branch": 2, "at": "q = (1/7, 0, −1/3)", "equivalent_wavevectors": 2, "frequency_cm-1": 35, "speed_km_per_s": 3.2, "lifetime_ps": 35, "percent_of_heat": 3.4}, {"branch": 3, "at": "q = (1/7, −1/7, 0)", "equivalent_wavevectors": 2, "frequency_cm-1": 60, "speed_km_per_s": 5.8, "lifetime_ps": 12, "percent_of_heat": 3.2}], "heat_capacity_weighted_anharmonic_linewidth_percent_of_frequency": 3.0, "cubic_forces_at_classical_thermal_displacements_percent_of_harmonic": 14, "four_phonon_percent_of_heat_carrying_phonons_scattering": 12, "tunnelling_percent_of_conductivity": 23}, "ground_state": {"method": "r²SCAN", "program": "dft", "energy_above_hull_meV_per_atom": 11, "magnetic_order": "antiferromagnetic", "kind_of_order_is_decided_in_this_method": false}, "notes_on_the_results": {"notes": ["The direction of the lowest principal value lies 11° from c.", "The conductivity would be 12% higher without four-phonon scattering, and unchanged in the relaxation-time approximation.", "Our own correction for the longest sound waves, which phono3py's mesh samples poorly, gives 17% of the conductivity.", "The grains' walls are taken to scatter every phonon. The conductivity in grains includes 0.65 W/(m K) of tunnelling, which was calculated again with the walls' scattering added to the modes' widths. The values by axis within one grain include tunnelling.", "Tunnelling isn't calculated again for the mean values without four-phonon scattering and with one isotope of each element, but is held at 0.65 W/(m K).", "By the fitted force constants, the lowest optical mode at Γ is 74 cm⁻¹, moving the atoms mostly along b, with 70% of its kinetic energy on Gd (26% on Gd2 and 25% on Gd3) and 20% on Zr (11% on Zr3); and the lowest mode of the waves that double the cell, at q = (0, 0, 1/2), is 38 cm⁻¹, with 60% of its kinetic energy on Gd (24% on Gd1 and 23% on Gd2), 23% on Zr (14% on Zr2) and 18% on O. Under 40 cm⁻¹ the fit can be off by tens of cm⁻¹, and can hide a weak instability. A mode can be low because its atoms are heavy, so these shares needn't show which atom is held most loosely.", "A separate calculation of its harmonic spectrum, by frozen waves, found no imaginary mode at its own wavevectors.", "The remaining notes are on the crystal's structure and ground state.", "The crystal lies 11 meV per atom above another structure of this formula, one built by analogy with a form of Y₄Zr₃O₁₂, in space group P-1 too but with its atoms arranged differently.", "The magnetic order is undecided, since the lowest states are too close to rank with confidence."]}, "run_times": {"this_property": ["Drawing of randomly displaced supercells: 9 s on 4 vCPUs (AMD EPYC).", "r²SCAN single point, 146 runs (spin-polarised): from 33 s (114 atoms, 2 k-points) to 8.7 min (190 atoms, 6 k-points) on 16 vCPUs (Intel Xeon), summing to 3.6 h.", "PBEsol single point, 2 runs (38 atoms, spin-polarised): 19 s (24 k-points) and 72 s (100 k-points) on 16 vCPUs (AMD EPYC).", "PBEsol relaxation (38 atoms, 24 k-points, spin-polarised, 7 steps): 54 s on 16 vCPUs (AMD EPYC).", "PBEsol single point with band energies, 2 runs (38 atoms, 100 k-points, spin-polarised): 1.9 min (bands at 60 k-points) and 2.1 min (bands at 108 k-points) on 16 vCPUs (AMD EPYC).", "PBEsol DFPT permittivity and Born charges with their ground state (38 atoms, 24 k-points, further k-points of its own for the field's response, spin-polarised): 4.5 min on 16 vCPUs (Intel Xeon).", "phono3py and FourPhonon, phonon Boltzmann transport with three-phonon scattering and randomly sampled four-phonon processes, after a fit of force constants to given forces (38 atoms, 147 three-phonon q-points): 29 min on 32 vCPUs (AMD EPYC).", "Together these used 77 vCPU-hours."]}}